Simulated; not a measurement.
{"material": "amorphous Al₀.₉Hf₀.₁O₁.₁₃N₀.₂₈ on GaN", "family": "amorphous insulators on GaN and silicon carbide", "design": {"channel": "GaN", "host": "Al", "guest": "Hf", "share": 0.1, "nitrogen": 0.2}, "what": "one periodic stack of amorphous Al₀.₉Hf₀.₁O₁.₁₃N₀.₂₈ and GaN(0001), with two interfaces", "formula": "Al49Ga120Hf5H18N137O67", "method": "Quenched from the melt with the learned potential PET-MAD, and partly relaxed in r²SCAN with the channel's inner planes held. The barriers use this stack's line-up, HSE06 edges for the channel, and dielectric-dependent PBE0 edges for the vibrating glass. The channel is two mirrored halves, whose backs are capped with hydrogen and face each other across a gap.", "check_against_measurements": {"summary": "Barriers for holes were compared with 18 photoemission values from three groups, mostly of simple oxides on GaN. A change of insulator within one group's values was 0.63 eV off, against 1.03 eV for predicting no change, but among the metal oxides alone it was hardly better than predicting no change. Barriers for electrons failed the same check (1.6 eV off, no better than no change), and oxynitrides, the interface's own dipole and the other properties are unchecked.", "properties": {"barrier for holes": {"bar": "missed, with an error in a change of 0.63 eV, where 0.5 was allowed and predicting no change gives 1.03", "least_change_taken_as_resolved": "0.65 eV"}}, "failed": {"barrier for electrons": "an error in a change of 1.63 eV, against a bar of 0.50 and 1.60 for predicting no change"}}, "known_limit": "Against 12 measured cases on GaN and SiC, ten of this method's conduction edges were within about 0.8 eV, as often high as low. MgO's was about 3 eV too low, and that of an oxide of Al and Ti 1.5 eV too high. So a change in the barrier for electrons between insulators was no better than predicting none.", "caveats": ["By our own rule, a cell is partly crystallised if its cations' strongest Bragg peak is over half a perfect crystal's. Glassy ones have 0.15 to 0.4 of it, and some lie between.", "The hybrid's gaps of these glasses can miss those of real films by about 2 eV either way. Silica's is 9.9 eV against a measured 8.9 (Afanas'ev and Stesmans, 2000), and MgO's barriers on GaN are 2.3 eV for holes and 0.1 for electrons, against a measured 1.2 and 2.8 (Supardan and colleagues, 2019)."], "against_photoemission": "This very pair wasn't compared. In the check's Al₂O₃ on GaN, the insulator's conduction edge over the channel's valence edge is 0.13 eV above the median of 3 series of measurements (whose values span 0.8 eV), and the barrier for holes is within 0.1 eV of the median of 2 series of measurements (whose values span 0.8 eV). Nitrogen moves the valence edge, and this design may miss by another amount.", "quench_ps": 13.8, "partly_crystallised": false, "strongest_bragg_peak_of_the_cations": 0.255, "barriers_ev": {"electrons": 1.786, "holes": 0.771}, "r2scan_gap_at_one_k_point_ev": 1.814, "largest_force_left_ev_angstrom": 0.101, "structure_from_learned_potential": {"lattice_angstrom": [[9.567, 5.524, 0.0], [-9.567, 5.524, 0.0], [0.0, 0.0, 45.77]], "sites_fractional": [["Ga", 0.0057, 0.5087, 0.6129], ["Ga", 0.17, 0.8397, 0.6118], ["Ga", 0.997, 0.9938, 0.6142], ["Ga", 0.1689, 0.3397, 0.6099], ["Ga", 0.3416, 0.6743, 0.6116], ["Ga", 0.3279, 0.17, 0.6157], ["Ga", 0.5023, 0.4987, 0.6182], ["Ga", 0.6694, 0.8346, 0.6106], ["Ga", 0.5105, 0.0082, 0.6114], ["Ga", 0.6712, 0.3342, 0.6142], ["Ga", 0.8285, 0.6673, 0.6101], ["Ga", 0.8467, 0.1718, 0.612], ["N", 0.173, 0.6734, 0.599], ["N", 0.3392, 0.0078, 0.6003], ["N", 0.1625, 0.1664, 0.5991], ["N", 0.3422, 0.5063, 0.5999], ["N", 0.5046, 0.8394, 0.5977], ["N", 0.501, 0.3339, 0.6013], ["N", 0.6588, 0.6627, 0.5981], ["N", 0.8365, 0.001, 0.5982], ["N", 0.6771, 0.1731, 0.5983], ["N", 0.8357, 0.5016, 0.599], ["N", 0.0009, 0.8315, 0.598], ["N", 0.005, 0.3434, 0.5975], ["Ga", 0.1672, 0.6673, 0.5561], ["Ga", 0.3345, 0.0019, 0.5567], ["Ga", 0.1661, 0.1657, 0.5565], ["Ga", 0.3363, 0.5014, 0.5566], ["Ga", 0.5007, 0.8343, 0.5555], ["Ga", 0.5001, 0.3339, 0.5577], ["Ga", 0.6642, 0.6649, 0.5559], ["Ga", 0.8343, 0.0004, 0.5559], ["Ga", 0.6684, 0.1681, 0.5561], ["Ga", 0.8334, 0.4994, 0.5563], ["Ga", 0.0001, 0.8335, 0.5558], ["Ga", 0.0002, 0.3346, 0.5555], ["N", 0.0, 0.5, 0.5423], ["N", 0.1667, 0.8333, 0.5423], ["N", 0.0, 0.0, 0.5423], ["N", 0.1667, 0.3333, 0.5423], ["N", 0.3333, 0.6667, 0.5423], ["N", 0.3333, 0.1667, 0.5423], ["N", 0.5, 0.5, 0.5423], ["N", 0.6667, 0.8333, 0.5423], ["N", 0.5, 0.0, 0.5423], ["N", 0.6667, 0.3333, 0.5423], ["N", 0.8333, 0.6667, 0.5423], ["N", 0.8333, 0.1667, 0.5423], ["Ga", 0.0, 0.5, 0.4995], ["Ga", 0.1667, 0.8333, 0.4995], ["Ga", 0.0, 0.0, 0.4995], ["Ga", 0.1667, 0.3333, 0.4995], ["Ga", 0.3333, 0.6667, 0.4995], ["Ga", 0.3333, 0.1667, 0.4995], ["Ga", 0.5, 0.5, 0.4995], ["Ga", 0.6667, 0.8333, 0.4995], ["Ga", 0.5, 0.0, 0.4995], ["Ga", 0.6667, 0.3333, 0.4995], ["Ga", 0.8333, 0.6667, 0.4995], ["Ga", 0.8333, 0.1667, 0.4995], ["N", 0.1667, 0.6667, 0.4855], ["N", 0.3333, 1.0, 0.4855], ["N", 0.1667, 0.1667, 0.4855], ["N", 0.3333, 0.5, 0.4855], ["N", 0.5, 0.8333, 0.4855], ["N", 0.5, 0.3333, 0.4855], ["N", 0.6667, 0.6667, 0.4855], ["N", 0.8333, 1.0, 0.4855], ["N", 0.6667, 0.1667, 0.4855], ["N", 0.8333, 0.5, 0.4855], ["N", 0.0, 0.8333, 0.4855], ["N", 1.0, 0.3333, 0.4855], ["Ga", 0.1667, 0.6667, 0.4428], ["Ga", 0.3333, 1.0, 0.4428], ["Ga", 0.1667, 0.1667, 0.4428], ["Ga", 0.3333, 0.5, 0.4428], ["Ga", 0.5, 0.8333, 0.4428], ["Ga", 0.5, 0.3333, 0.4428], ["Ga", 0.6667, 0.6667, 0.4428], ["Ga", 0.8333, 1.0, 0.4428], ["Ga", 0.6667, 0.1667, 0.4428], ["Ga", 0.8333, 0.5, 0.4428], ["Ga", 0.0, 0.8333, 0.4428], ["Ga", 1.0, 0.3333, 0.4428], ["N", 0.0, 0.5, 0.4288], ["N", 0.1667, 0.8333, 0.4288], ["N", 0.0, 0.0, 0.4288], ["N", 0.1667, 0.3333, 0.4288], ["N", 0.3333, 0.6667, 0.4288], ["N", 0.3333, 0.1667, 0.4288], ["N", 0.5, 0.5, 0.4288], ["N", 0.6667, 0.8333, 0.4288], ["N", 0.5, 0.0, 0.4288], ["N", 0.6667, 0.3333, 0.4288], ["N", 0.8333, 0.6667, 0.4288], ["N", 0.8333, 0.1667, 0.4288], ["Ga", 0.0, 0.5, 0.386], ["Ga", 0.1667, 0.8333, 0.386], ["Ga", 0.0, 0.0, 0.386], ["Ga", 0.1667, 0.3333, 0.386], ["Ga", 0.3333, 0.6667, 0.386], ["Ga", 0.3333, 0.1667, 0.386], ["Ga", 0.5, 0.5, 0.386], ["Ga", 0.6667, 0.8333, 0.386], ["Ga", 0.5, 0.0, 0.386], ["Ga", 0.6667, 0.3333, 0.386], ["Ga", 0.8333, 0.6667, 0.386], ["Ga", 0.8333, 0.1667, 0.386], ["N", 0.1667, 0.6667, 0.3721], ["N", 0.3333, 1.0, 0.3721], ["N", 0.1667, 0.1667, 0.3721], ["N", 0.3333, 0.5, 0.3721], ["N", 0.5, 0.8333, 0.3721], ["N", 0.5, 0.3333, 0.3721], ["N", 0.6667, 0.6667, 0.3721], ["N", 0.8333, 1.0, 0.3721], ["N", 0.6667, 0.1667, 0.3721], ["N", 0.8333, 0.5, 0.3721], ["N", 0.0, 0.8333, 0.3721], ["N", 1.0, 0.3333, 0.3721], ["H", 0.3333, 1.0, 0.3498], ["H", 0.1667, 0.1667, 0.3498], ["H", 0.3333, 0.5, 0.3498], ["H", 0.5, 0.8333, 0.3498], ["H", 0.6667, 0.6667, 0.3498], ["H", 0.6667, 0.1667, 0.3498], ["H", 0.8333, 0.5, 0.3498], ["H", 0.0, 0.8333, 0.3498], ["H", 1.0, 0.3333, 0.3498], ["Ga", 0.9998, 0.4975, 0.0016], ["Ga", 0.1686, 0.8334, 0.0019], ["Ga", 0.9989, 0.9966, 0.9997], ["Ga", 0.1734, 0.3376, 0.0008], ["Ga", 0.3353, 0.6686, 0.9972], ["Ga", 0.3342, 0.1726, 0.9991], ["Ga", 0.5068, 0.5051, 0.9998], ["Ga", 0.6661, 0.8271, 0.9998], ["Ga", 0.4998, 0.0024, 0.001], ["Ga", 0.668, 0.3337, 0.0023], ["Ga", 0.8342, 0.6644, 0.9983], ["Ga", 0.8356, 0.1616, 0.0018], ["N", 0.1673, 0.6646, 0.0138], ["N", 0.3332, 0.0045, 0.0143], ["N", 0.166, 0.1654, 0.0134], ["N", 0.3404, 0.5068, 0.0138], ["N", 0.5022, 0.8355, 0.0132], ["N", 0.5013, 0.3355, 0.0144], ["N", 0.6716, 0.6659, 0.0145], ["N", 0.8321, 0.9943, 0.0145], ["N", 0.6692, 0.166, 0.014], ["N", 0.8346, 0.4999, 0.0146], ["N", 0.0001, 0.8301, 0.0141], ["N", 0.0018, 0.3319, 0.0148], ["Ga", 0.1674, 0.6662, 0.0566], ["Ga", 0.3333, 0.0012, 0.0569], ["Ga", 0.1665, 0.1661, 0.0564], ["Ga", 0.3349, 0.5018, 0.0564], ["Ga", 0.5003, 0.8331, 0.0561], ["Ga", 0.4996, 0.3338, 0.0569], ["Ga", 0.6675, 0.6665, 0.0567], ["Ga", 0.8331, 0.9985, 0.0569], ["Ga", 0.667, 0.1663, 0.057], ["Ga", 0.8338, 0.5009, 0.057], ["Ga", 0.9994, 0.8325, 0.0566], ["Ga", 0.0005, 0.3332, 0.0571], ["N", 0.0, 0.5, 0.0707], ["N", 0.1667, 0.8333, 0.0707], ["N", 0.0, 0.0, 0.0707], ["N", 0.1667, 0.3333, 0.0707], ["N", 0.3333, 0.6667, 0.0707], ["N", 0.3333, 0.1667, 0.0707], ["N", 0.5, 0.5, 0.0707], ["N", 0.6667, 0.8333, 0.0707], ["N", 0.5, 0.0, 0.0707], ["N", 0.6667, 0.3333, 0.0707], ["N", 0.8333, 0.6667, 0.0707], ["N", 0.8333, 0.1667, 0.0707], ["Ga", 0.0, 0.5, 0.1135], ["Ga", 0.1667, 0.8333, 0.1135], ["Ga", 0.0, 0.0, 0.1135], ["Ga", 0.1667, 0.3333, 0.1135], ["Ga", 0.3333, 0.6667, 0.1135], ["Ga", 0.3333, 0.1667, 0.1135], ["Ga", 0.5, 0.5, 0.1135], ["Ga", 0.6667, 0.8333, 0.1135], ["Ga", 0.5, 0.0, 0.1135], ["Ga", 0.6667, 0.3333, 0.1135], ["Ga", 0.8333, 0.6667, 0.1135], ["Ga", 0.8333, 0.1667, 0.1135], ["N", 0.1667, 0.6667, 0.1275], ["N", 0.3333, 1.0, 0.1275], ["N", 0.1667, 0.1667, 0.1275], ["N", 0.3333, 0.5, 0.1275], ["N", 0.5, 0.8333, 0.1275], ["N", 0.5, 0.3333, 0.1275], ["N", 0.6667, 0.6667, 0.1275], ["N", 0.8333, 1.0, 0.1275], ["N", 0.6667, 0.1667, 0.1275], ["N", 0.8333, 0.5, 0.1275], ["N", 0.0, 0.8333, 0.1275], ["N", 1.0, 0.3333, 0.1275], ["Ga", 0.1667, 0.6667, 0.1702], ["Ga", 0.3333, 1.0, 0.1702], ["Ga", 0.1667, 0.1667, 0.1702], ["Ga", 0.3333, 0.5, 0.1702], ["Ga", 0.5, 0.8333, 0.1702], ["Ga", 0.5, 0.3333, 0.1702], ["Ga", 0.6667, 0.6667, 0.1702], ["Ga", 0.8333, 1.0, 0.1702], ["Ga", 0.6667, 0.1667, 0.1702], ["Ga", 0.8333, 0.5, 0.1702], ["Ga", 0.0, 0.8333, 0.1702], ["Ga", 1.0, 0.3333, 0.1702], ["N", 0.0, 0.5, 0.1842], ["N", 0.1667, 0.8333, 0.1842], ["N", 0.0, 0.0, 0.1842], ["N", 0.1667, 0.3333, 0.1842], ["N", 0.3333, 0.6667, 0.1842], ["N", 0.3333, 0.1667, 0.1842], ["N", 0.5, 0.5, 0.1842], ["N", 0.6667, 0.8333, 0.1842], ["N", 0.5, 0.0, 0.1842], ["N", 0.6667, 0.3333, 0.1842], ["N", 0.8333, 0.6667, 0.1842], ["N", 0.8333, 0.1667, 0.1842], ["Ga", 0.0, 0.5, 0.227], ["Ga", 0.1667, 0.8333, 0.227], ["Ga", 0.0, 0.0, 0.227], ["Ga", 0.1667, 0.3333, 0.227], ["Ga", 0.3333, 0.6667, 0.227], ["Ga", 0.3333, 0.1667, 0.227], ["Ga", 0.5, 0.5, 0.227], ["Ga", 0.6667, 0.8333, 0.227], ["Ga", 0.5, 0.0, 0.227], ["Ga", 0.6667, 0.3333, 0.227], ["Ga", 0.8333, 0.6667, 0.227], ["Ga", 0.8333, 0.1667, 0.227], ["N", 0.1667, 0.6667, 0.241], ["N", 0.3333, 1.0, 0.241], ["N", 0.1667, 0.1667, 0.241], ["N", 0.3333, 0.5, 0.241], ["N", 0.5, 0.8333, 0.241], ["N", 0.5, 0.3333, 0.241], ["N", 0.6667, 0.6667, 0.241], ["N", 0.8333, 1.0, 0.241], ["N", 0.6667, 0.1667, 0.241], ["N", 0.8333, 0.5, 0.241], ["N", 0.0, 0.8333, 0.241], ["N", 1.0, 0.3333, 0.241], ["H", 0.3333, 1.0, 0.2632], ["H", 0.1667, 0.1667, 0.2632], ["H", 0.3333, 0.5, 0.2632], ["H", 0.5, 0.8333, 0.2632], ["H", 0.6667, 0.6667, 0.2632], ["H", 0.6667, 0.1667, 0.2632], ["H", 0.8333, 0.5, 0.2632], ["H", 0.0, 0.8333, 0.2632], ["H", 1.0, 0.3333, 0.2632], ["O", 0.5224, 0.5227, 0.9587], ["Al", 0.869, 0.333, 0.7238], ["O", 0.3456, 0.3853, 0.7759], ["Al", 0.2949, 0.0665, 0.733], ["O", 0.546, 0.8998, 0.7034], ["Al", 0.3635, 0.8854, 0.8528], ["O", 0.4959, 0.3643, 0.7139], ["Al", 0.0601, 0.2108, 0.8941], ["O", 0.0633, 0.8578, 0.9098], ["O", 0.6138, 0.5148, 0.9042], ["O", 0.861, 0.4461, 0.8139], ["Al", 0.9225, 0.863, 0.887], ["Al", 0.5853, 0.5912, 0.813], ["N", 0.882, 0.1915, 0.6535], ["Al", 0.5031, 0.5211, 0.7036], ["Al", 0.0098, 0.8247, 0.9464], ["Al", 0.8213, 0.4755, 0.9458], ["O", 0.5587, 0.9365, 0.8035], ["O", 0.9985, 0.3141, 0.9122], ["Al", 0.091, 0.7469, 0.8855], ["O", 0.8901, 0.1258, 0.7433], ["N", 0.1859, 0.841, 0.8519], ["Al", 0.487, 0.0001, 0.7218], ["O", 0.1752, 0.8452, 0.6537], ["Al", 0.7147, 0.1744, 0.6665], ["Al", 0.2385, 0.7536, 0.7414], ["N", 0.0437, 0.3732, 0.7091], ["Al", 0.9364, 0.0743, 0.6736], ["Al", 0.999, 0.0845, 0.8274], ["O", 0.9626, 0.9288, 0.8482], ["O", 0.9602, 0.7364, 0.802], ["O", 0.3955, 0.5608, 0.9045], ["Al", 0.6934, 0.7329, 0.735], ["N", 0.145, 0.5149, 0.8064], ["O", 0.5681, 0.0186, 0.6509], ["Al", 0.5841, 0.8111, 0.7867], ["N", 0.8407, 0.6489, 0.9559], ["O", 0.5593, 0.5654, 0.745], ["O", 0.1434, 0.6291, 0.9026], ["O", 0.3697, 0.2225, 0.9584], ["Al", 0.3333, 0.8557, 0.9463], ["O", 0.3304, 0.4625, 0.8491], ["Al", 0.9962, 0.7843, 0.7258], ["O", 0.6754, 0.3696, 0.8559], ["O", 0.2681, 0.602, 0.7503], ["O", 0.1832, 0.1438, 0.744], ["O", 0.3582, 0.7281, 0.652], ["Al", 0.3011, 0.5873, 0.8321], ["Al", 0.4795, 0.4985, 0.876], ["Al", 0.5308, 0.8538, 0.6665], ["O", 0.8425, 0.4653, 0.9077], ["O", 0.4367, 0.2023, 0.7614], ["Al", 0.5495, 0.0279, 0.8985], ["O", 0.9561, 0.0359, 0.9024], ["Al", 0.1486, 0.9822, 0.6715], ["O", 0.3219, 0.465, 0.7017], ["Al", 0.0112, 0.797, 0.8381], ["O", 0.338, 0.7107, 0.9587], ["Al", 0.6772, 0.6506, 0.9375], ["O", 0.8134, 0.4458, 0.7112], ["O", 0.604, 0.1962, 0.8045], ["Al", 0.7524, 0.5254, 0.8798], ["O", 0.6054, 0.4554, 0.7953], ["O", 0.4605, 0.4458, 0.6599], ["O", 0.8678, 0.1535, 0.9617], ["O", 0.9598, 0.4506, 0.9608], ["Al", 0.8865, 0.8333, 0.7857], ["O", 0.4676, 0.0217, 0.9609], ["O", 0.9755, 0.0136, 0.7913], ["O", 0.7502, 0.1735, 0.7037], ["N", 0.5223, 0.1715, 0.9079], ["Al", 0.257, 0.2786, 0.8504], ["O", 0.173, 0.3764, 0.6498], ["N", 0.3491, 0.9356, 0.7519], ["O", 0.6765, 0.8042, 0.9598], ["Al", 0.7242, 0.0101, 0.7251], ["O", 0.1018, 0.1833, 0.6918], ["Al", 0.3283, 0.6757, 0.8985], ["O", 0.7085, 0.7595, 0.7986], ["Hf", 0.3377, 0.381, 0.9369], ["O", 0.9034, 0.7203, 0.6933], ["Al", 0.992, 0.4571, 0.8962], ["O", 0.6117, 0.5867, 0.8499], ["Al", 0.6793, 0.3729, 0.8167], ["Al", 0.2132, 0.5273, 0.7147], ["Al", 0.9127, 0.2187, 0.7763], ["Al", 0.2656, 0.3204, 0.672], ["O", 0.2378, 0.2795, 0.901], ["Al", 0.5046, 0.089, 0.7735], ["Al", 0.6586, 0.0889, 0.8244], ["O", 0.9791, 0.9572, 0.9602], ["Hf", 0.8457, 0.5313, 0.6736], ["Al", 0.0249, 0.3653, 0.6682], ["N", 0.975, 0.9514, 0.6546], ["O", 0.1398, 0.9389, 0.7101], ["O", 0.624, 0.0808, 0.7489], ["O", 0.2327, 0.6929, 0.7033], ["N", 0.4197, 0.0898, 0.7017], ["N", 0.9113, 0.6868, 0.8698], ["N", 0.2907, 0.1662, 0.6572], ["Al", 0.5065, 0.1923, 0.9452], ["O", 0.4164, 0.2969, 0.8624], ["O", 0.7723, 0.6384, 0.6487], ["Al", 0.4961, 0.3901, 0.7591], ["O", 0.3607, 0.7218, 0.8587], ["Hf", 0.0023, 0.5686, 0.7834], ["O", 0.6663, 0.3309, 0.961], ["O", 0.6501, 0.8526, 0.7506], ["O", 0.6834, 0.0078, 0.9111], ["O", 0.7774, 0.7913, 0.9119], ["Al", 0.1977, 0.2081, 0.7798], ["Al", 0.0047, 0.3204, 0.9507], ["N", 0.8639, 0.1793, 0.816], ["N", 0.0557, 0.6885, 0.7482], ["Al", 0.0687, 0.215, 0.7289], ["Hf", 0.8064, 0.9718, 0.9343], ["O", 0.6588, 0.8207, 0.651], ["O", 0.4415, 0.6366, 0.8023], ["O", 0.8166, 0.9531, 0.6989], ["O", 0.1019, 0.2998, 0.7686], ["N", 0.1783, 0.358, 0.9602], ["O", 0.0723, 0.2126, 0.8564], ["O", 0.9018, 0.3686, 0.7625], ["O", 0.1969, 0.181, 0.8172], ["O", 0.8655, 0.7912, 0.7479], ["Al", 0.1946, 0.7036, 0.6664], ["Al", 0.7959, 0.7906, 0.6723], ["Hf", 0.4895, 0.2567, 0.6784], ["Al", 0.2557, 0.4838, 0.7782], ["N", 0.5325, 0.0501, 0.8571], ["Al", 0.9676, 0.3721, 0.8277], ["O", 0.6498, 0.6853, 0.6977], ["O", 0.0166, 0.4362, 0.8612], ["N", 0.683, 0.3222, 0.6562], ["Al", 0.5208, 0.2211, 0.8711], ["N", 0.0268, 0.5331, 0.6559], ["O", 0.1707, 0.8393, 0.9603], ["O", 0.388, 0.858, 0.9085]]}, "structure_after_r2scan": {"lattice_angstrom": [[9.567, 5.524, 0.0], [-9.567, 5.524, 0.0], [0.0, 0.0, 45.77]], "sites_fractional": [["Ga", 0.0037, 0.5066, 0.6131], ["Ga", 0.1687, 0.8378, 0.612], ["Ga", 0.9951, 0.9919, 0.6144], ["Ga", 0.1675, 0.3382, 0.6101], ["Ga", 0.3397, 0.6725, 0.6116], ["Ga", 0.3259, 0.1681, 0.616], ["Ga", 0.501, 0.497, 0.6184], ["Ga", 0.6674, 0.8322, 0.6107], ["Ga", 0.509, 0.006, 0.6114], ["Ga", 0.6686, 0.3316, 0.6142], ["Ga", 0.8269, 0.6656, 0.6105], ["Ga", 0.8448, 0.1697, 0.6121], ["N", 0.1713, 0.6716, 0.599], ["N", 0.3379, 0.006, 0.6003], ["N", 0.1611, 0.1651, 0.5992], ["N", 0.3408, 0.5049, 0.5999], ["N", 0.503, 0.8374, 0.5977], ["N", 0.499, 0.3323, 0.6012], ["N", 0.6582, 0.6615, 0.5981], ["N", 0.8346, 0.9988, 0.5982], ["N", 0.6754, 0.1709, 0.5983], ["N", 0.834, 0.5, 0.5991], ["N", 0.9998, 0.8299, 0.5982], ["N", 0.0036, 0.3417, 0.5976], ["Ga", 0.1669, 0.6671, 0.5562], ["Ga", 0.3343, 0.0018, 0.5569], ["Ga", 0.1658, 0.1656, 0.5566], ["Ga", 0.3362, 0.5013, 0.5568], ["Ga", 0.5007, 0.8341, 0.5556], ["Ga", 0.4997, 0.3337, 0.5578], ["Ga", 0.6641, 0.6649, 0.556], ["Ga", 0.8341, 0.0001, 0.5561], ["Ga", 0.6684, 0.168, 0.5562], ["Ga", 0.8332, 0.4993, 0.5564], ["Ga", 0.9999, 0.8332, 0.5559], ["Ga", 0.0001, 0.3345, 0.5556], ["N", 0.0, 0.5, 0.5423], ["N", 0.1667, 0.8333, 0.5423], ["N", 0.0, 0.0, 0.5423], ["N", 0.1667, 0.3333, 0.5423], ["N", 0.3333, 0.6667, 0.5423], ["N", 0.3333, 0.1667, 0.5423], ["N", 0.5, 0.5, 0.5423], ["N", 0.6667, 0.8333, 0.5423], ["N", 0.5, 0.0, 0.5423], ["N", 0.6667, 0.3333, 0.5423], ["N", 0.8333, 0.6667, 0.5423], ["N", 0.8333, 0.1667, 0.5423], ["Ga", 0.0, 0.5, 0.4995], ["Ga", 0.1667, 0.8333, 0.4995], ["Ga", 0.0, 0.0, 0.4995], ["Ga", 0.1667, 0.3333, 0.4995], ["Ga", 0.3333, 0.6667, 0.4995], ["Ga", 0.3333, 0.1667, 0.4995], ["Ga", 0.5, 0.5, 0.4995], ["Ga", 0.6667, 0.8333, 0.4995], ["Ga", 0.5, 0.0, 0.4995], ["Ga", 0.6667, 0.3333, 0.4995], ["Ga", 0.8333, 0.6667, 0.4995], ["Ga", 0.8333, 0.1667, 0.4995], ["N", 0.1667, 0.6667, 0.4855], ["N", 0.3333, 1.0, 0.4855], ["N", 0.1667, 0.1667, 0.4855], ["N", 0.3333, 0.5, 0.4855], ["N", 0.5, 0.8333, 0.4855], ["N", 0.5, 0.3333, 0.4855], ["N", 0.6667, 0.6667, 0.4855], ["N", 0.8333, 1.0, 0.4855], ["N", 0.6667, 0.1667, 0.4855], ["N", 0.8333, 0.5, 0.4855], ["N", 0.0, 0.8333, 0.4855], ["N", 1.0, 0.3333, 0.4855], ["Ga", 0.1667, 0.6667, 0.4428], ["Ga", 0.3333, 1.0, 0.4428], ["Ga", 0.1667, 0.1667, 0.4428], ["Ga", 0.3333, 0.5, 0.4428], ["Ga", 0.5, 0.8333, 0.4428], ["Ga", 0.5, 0.3333, 0.4428], ["Ga", 0.6667, 0.6667, 0.4428], ["Ga", 0.8333, 1.0, 0.4428], ["Ga", 0.6667, 0.1667, 0.4428], ["Ga", 0.8333, 0.5, 0.4428], ["Ga", 0.0, 0.8333, 0.4428], ["Ga", 1.0, 0.3333, 0.4428], ["N", 0.0, 0.5, 0.4288], ["N", 0.1667, 0.8333, 0.4288], ["N", 0.0, 0.0, 0.4288], ["N", 0.1667, 0.3333, 0.4288], ["N", 0.3333, 0.6667, 0.4288], ["N", 0.3333, 0.1667, 0.4288], ["N", 0.5, 0.5, 0.4288], ["N", 0.6667, 0.8333, 0.4288], ["N", 0.5, 0.0, 0.4288], ["N", 0.6667, 0.3333, 0.4288], ["N", 0.8333, 0.6667, 0.4288], ["N", 0.8333, 0.1667, 0.4288], ["Ga", 0.0, 0.5, 0.386], ["Ga", 0.1667, 0.8333, 0.386], ["Ga", 0.0, 0.0, 0.386], ["Ga", 0.1667, 0.3333, 0.386], ["Ga", 0.3333, 0.6667, 0.386], ["Ga", 0.3333, 0.1667, 0.386], ["Ga", 0.5, 0.5, 0.386], ["Ga", 0.6667, 0.8333, 0.386], ["Ga", 0.5, 0.0, 0.386], ["Ga", 0.6667, 0.3333, 0.386], ["Ga", 0.8333, 0.6667, 0.386], ["Ga", 0.8333, 0.1667, 0.386], ["N", 0.1667, 0.6667, 0.3721], ["N", 0.3333, 1.0, 0.3721], ["N", 0.1667, 0.1667, 0.3721], ["N", 0.3333, 0.5, 0.3721], ["N", 0.5, 0.8333, 0.3721], ["N", 0.5, 0.3333, 0.3721], ["N", 0.6667, 0.6667, 0.3721], ["N", 0.8333, 1.0, 0.3721], ["N", 0.6667, 0.1667, 0.3721], ["N", 0.8333, 0.5, 0.3721], ["N", 0.0, 0.8333, 0.3721], ["N", 1.0, 0.3333, 0.3721], ["H", 0.3333, 1.0, 0.3498], ["H", 0.1667, 0.1667, 0.3498], ["H", 0.3333, 0.5, 0.3498], ["H", 0.5, 0.8333, 0.3498], ["H", 0.6667, 0.6667, 0.3498], ["H", 0.6667, 0.1667, 0.3498], ["H", 0.8333, 0.5, 0.3498], ["H", 0.0, 0.8333, 0.3498], ["H", 1.0, 0.3333, 0.3498], ["Ga", 0.997, 0.4965, 0.0015], ["Ga", 0.1657, 0.8322, 0.0017], ["Ga", 0.9964, 0.9955, 0.9996], ["Ga", 0.171, 0.3368, 0.0006], ["Ga", 0.3328, 0.6682, 0.9978], ["Ga", 0.3317, 0.1709, 0.9991], ["Ga", 0.5037, 0.5035, 0.9995], ["Ga", 0.6637, 0.8261, 0.9998], ["Ga", 0.497, 0.0009, 0.0009], ["Ga", 0.6651, 0.3323, 0.0021], ["Ga", 0.8312, 0.6632, 0.9984], ["Ga", 0.8331, 0.1603, 0.0019], ["N", 0.1642, 0.6635, 0.014], ["N", 0.3307, 0.003, 0.0144], ["N", 0.1639, 0.1644, 0.0134], ["N", 0.3381, 0.5056, 0.0138], ["N", 0.5006, 0.8351, 0.0134], ["N", 0.4988, 0.3344, 0.0144], ["N", 0.6685, 0.6645, 0.0145], ["N", 0.8301, 0.9934, 0.0145], ["N", 0.6667, 0.1649, 0.0139], ["N", 0.8319, 0.4985, 0.0146], ["N", 0.9976, 0.8291, 0.0141], ["N", 0.9995, 0.331, 0.0148], ["Ga", 0.1669, 0.6661, 0.0566], ["Ga", 0.3329, 0.001, 0.0569], ["Ga", 0.1663, 0.166, 0.0563], ["Ga", 0.3347, 0.5017, 0.0563], ["Ga", 0.5002, 0.8332, 0.0562], ["Ga", 0.4994, 0.3338, 0.0568], ["Ga", 0.6672, 0.6662, 0.0566], ["Ga", 0.8328, 0.9984, 0.0568], ["Ga", 0.6667, 0.1662, 0.0569], ["Ga", 0.8335, 0.5008, 0.0569], ["Ga", 0.9991, 0.8324, 0.0565], ["Ga", 0.0004, 0.3332, 0.0571], ["N", 0.0, 0.5, 0.0707], ["N", 0.1667, 0.8333, 0.0707], ["N", 0.0, 0.0, 0.0707], ["N", 0.1667, 0.3333, 0.0707], ["N", 0.3333, 0.6667, 0.0707], ["N", 0.3333, 0.1667, 0.0707], ["N", 0.5, 0.5, 0.0707], ["N", 0.6667, 0.8333, 0.0707], ["N", 0.5, 0.0, 0.0707], ["N", 0.6667, 0.3333, 0.0707], ["N", 0.8333, 0.6667, 0.0707], ["N", 0.8333, 0.1667, 0.0707], ["Ga", 0.0, 0.5, 0.1135], ["Ga", 0.1667, 0.8333, 0.1135], ["Ga", 0.0, 0.0, 0.1135], ["Ga", 0.1667, 0.3333, 0.1135], ["Ga", 0.3333, 0.6667, 0.1135], ["Ga", 0.3333, 0.1667, 0.1135], ["Ga", 0.5, 0.5, 0.1135], ["Ga", 0.6667, 0.8333, 0.1135], ["Ga", 0.5, 0.0, 0.1135], ["Ga", 0.6667, 0.3333, 0.1135], ["Ga", 0.8333, 0.6667, 0.1135], ["Ga", 0.8333, 0.1667, 0.1135], ["N", 0.1667, 0.6667, 0.1275], ["N", 0.3333, 1.0, 0.1275], ["N", 0.1667, 0.1667, 0.1275], ["N", 0.3333, 0.5, 0.1275], ["N", 0.5, 0.8333, 0.1275], ["N", 0.5, 0.3333, 0.1275], ["N", 0.6667, 0.6667, 0.1275], ["N", 0.8333, 1.0, 0.1275], ["N", 0.6667, 0.1667, 0.1275], ["N", 0.8333, 0.5, 0.1275], ["N", 0.0, 0.8333, 0.1275], ["N", 1.0, 0.3333, 0.1275], ["Ga", 0.1667, 0.6667, 0.1702], ["Ga", 0.3333, 1.0, 0.1702], ["Ga", 0.1667, 0.1667, 0.1702], ["Ga", 0.3333, 0.5, 0.1702], ["Ga", 0.5, 0.8333, 0.1702], ["Ga", 0.5, 0.3333, 0.1702], ["Ga", 0.6667, 0.6667, 0.1702], ["Ga", 0.8333, 1.0, 0.1702], ["Ga", 0.6667, 0.1667, 0.1702], ["Ga", 0.8333, 0.5, 0.1702], ["Ga", 0.0, 0.8333, 0.1702], ["Ga", 1.0, 0.3333, 0.1702], ["N", 0.0, 0.5, 0.1842], ["N", 0.1667, 0.8333, 0.1842], ["N", 0.0, 0.0, 0.1842], ["N", 0.1667, 0.3333, 0.1842], ["N", 0.3333, 0.6667, 0.1842], ["N", 0.3333, 0.1667, 0.1842], ["N", 0.5, 0.5, 0.1842], ["N", 0.6667, 0.8333, 0.1842], ["N", 0.5, 0.0, 0.1842], ["N", 0.6667, 0.3333, 0.1842], ["N", 0.8333, 0.6667, 0.1842], ["N", 0.8333, 0.1667, 0.1842], ["Ga", 0.0, 0.5, 0.227], ["Ga", 0.1667, 0.8333, 0.227], ["Ga", 0.0, 0.0, 0.227], ["Ga", 0.1667, 0.3333, 0.227], ["Ga", 0.3333, 0.6667, 0.227], ["Ga", 0.3333, 0.1667, 0.227], ["Ga", 0.5, 0.5, 0.227], ["Ga", 0.6667, 0.8333, 0.227], ["Ga", 0.5, 0.0, 0.227], ["Ga", 0.6667, 0.3333, 0.227], ["Ga", 0.8333, 0.6667, 0.227], ["Ga", 0.8333, 0.1667, 0.227], ["N", 0.1667, 0.6667, 0.241], ["N", 0.3333, 1.0, 0.241], ["N", 0.1667, 0.1667, 0.241], ["N", 0.3333, 0.5, 0.241], ["N", 0.5, 0.8333, 0.241], ["N", 0.5, 0.3333, 0.241], ["N", 0.6667, 0.6667, 0.241], ["N", 0.8333, 1.0, 0.241], ["N", 0.6667, 0.1667, 0.241], ["N", 0.8333, 0.5, 0.241], ["N", 0.0, 0.8333, 0.241], ["N", 1.0, 0.3333, 0.241], ["H", 0.3333, 1.0, 0.2632], ["H", 0.1667, 0.1667, 0.2632], ["H", 0.3333, 0.5, 0.2632], ["H", 0.5, 0.8333, 0.2632], ["H", 0.6667, 0.6667, 0.2632], ["H", 0.6667, 0.1667, 0.2632], ["H", 0.8333, 0.5, 0.2632], ["H", 0.0, 0.8333, 0.2632], ["H", 1.0, 0.3333, 0.2632], ["O", 0.5155, 0.5197, 0.9586], ["Al", 0.8621, 0.3277, 0.7237], ["O", 0.3341, 0.3761, 0.7764], ["Al", 0.2883, 0.0613, 0.7334], ["O", 0.5407, 0.8944, 0.7034], ["Al", 0.3559, 0.8837, 0.8517], ["O", 0.4796, 0.3531, 0.7136], ["Al", 0.0498, 0.2087, 0.8942], ["O", 0.056, 0.856, 0.9096], ["O", 0.6069, 0.5132, 0.9045], ["O", 0.8534, 0.4395, 0.8134], ["Al", 0.9148, 0.8596, 0.8867], ["Al", 0.5821, 0.5888, 0.8136], ["N", 0.8788, 0.1874, 0.6535], ["Al", 0.4967, 0.5144, 0.7038], ["Al", 0.0044, 0.8232, 0.9461], ["Al", 0.8155, 0.4741, 0.9456], ["O", 0.5526, 0.9307, 0.8035], ["O", 0.9907, 0.3132, 0.9123], ["Al", 0.0844, 0.746, 0.885], ["O", 0.8826, 0.1173, 0.7433], ["N", 0.1792, 0.8405, 0.8515], ["Al", 0.4795, 0.9924, 0.722], ["O", 0.1713, 0.8411, 0.6538], ["Al", 0.711, 0.1695, 0.6666], ["Al", 0.232, 0.7473, 0.7416], ["N", 0.0373, 0.3677, 0.7093], ["Al", 0.9324, 0.0695, 0.6739], ["Al", 0.991, 0.083, 0.8277], ["O", 0.9532, 0.9267, 0.8481], ["O", 0.9548, 0.7334, 0.802], ["O", 0.3886, 0.5598, 0.9044], ["Al", 0.6862, 0.7242, 0.7357], ["N", 0.1386, 0.5075, 0.8066], ["O", 0.566, 0.014, 0.6508], ["Al", 0.5786, 0.8054, 0.7869], ["N", 0.8359, 0.6476, 0.956], ["O", 0.5533, 0.556, 0.7451], ["O", 0.1357, 0.6262, 0.9018], ["O", 0.3645, 0.2209, 0.9587], ["Al", 0.3282, 0.8543, 0.9462], ["O", 0.3232, 0.4598, 0.8498], ["Al", 0.9903, 0.7789, 0.7261], ["O", 0.668, 0.3665, 0.8559], ["O", 0.261, 0.5948, 0.7507], ["O", 0.176, 0.1371, 0.7444], ["O", 0.3541, 0.7252, 0.6519], ["Al", 0.2981, 0.5843, 0.8316], ["Al", 0.4723, 0.4957, 0.8762], ["Al", 0.5265, 0.849, 0.6666], ["O", 0.8345, 0.4645, 0.9077], ["O", 0.4306, 0.1965, 0.7616], ["Al", 0.5408, 0.0237, 0.8984], ["O", 0.9479, 0.0333, 0.9024], ["Al", 0.1436, 0.9772, 0.6719], ["O", 0.3164, 0.4616, 0.7016], ["Al", 0.0045, 0.7959, 0.838], ["O", 0.3331, 0.7116, 0.9598], ["Al", 0.6705, 0.6479, 0.9373], ["O", 0.8035, 0.4381, 0.711], ["O", 0.5984, 0.1907, 0.8042], ["Al", 0.7434, 0.5257, 0.8789], ["O", 0.5969, 0.4499, 0.7959], ["O", 0.4562, 0.4407, 0.6599], ["O", 0.8631, 0.1516, 0.9618], ["O", 0.9538, 0.4489, 0.961], ["Al", 0.8831, 0.8313, 0.7858], ["O", 0.4624, 0.0204, 0.9611], ["O", 0.9771, 0.0126, 0.7912], ["O", 0.7453, 0.1679, 0.7037], ["N", 0.513, 0.1663, 0.9078], ["Al", 0.2485, 0.2753, 0.8517], ["O", 0.1689, 0.3711, 0.65], ["N", 0.3425, 0.9297, 0.7522], ["O", 0.671, 0.8017, 0.9599], ["Al", 0.7172, 0.0028, 0.7251], ["O", 0.0973, 0.1787, 0.6921], ["Al", 0.3204, 0.6733, 0.8973], ["O", 0.7053, 0.7565, 0.7987], ["Hf", 0.3305, 0.3766, 0.9365], ["O", 0.8987, 0.7147, 0.6934], ["Al", 0.9825, 0.4553, 0.8961], ["O", 0.608, 0.5837, 0.8506], ["Al", 0.672, 0.3667, 0.8168], ["Al", 0.2072, 0.5219, 0.7151], ["Al", 0.9019, 0.2106, 0.7761], ["Al", 0.2622, 0.3163, 0.6725], ["O", 0.2276, 0.2758, 0.901], ["Al", 0.498, 0.0833, 0.7734], ["Al", 0.651, 0.083, 0.8244], ["O", 0.9738, 0.9551, 0.9602], ["Hf", 0.8408, 0.5265, 0.6738], ["Al", 0.0212, 0.3609, 0.6684], ["N", 0.9701, 0.9459, 0.6547], ["O", 0.1336, 0.9334, 0.7103], ["O", 0.6175, 0.0737, 0.7488], ["O", 0.2278, 0.6877, 0.7034], ["N", 0.4134, 0.0834, 0.7018], ["N", 0.9046, 0.6858, 0.8695], ["N", 0.2851, 0.1608, 0.6574], ["Al", 0.5011, 0.19, 0.945], ["O", 0.4095, 0.2962, 0.8635], ["O", 0.767, 0.6334, 0.6488], ["Al", 0.4852, 0.3825, 0.7604], ["O", 0.3535, 0.7198, 0.858], ["Hf", 0.9971, 0.5632, 0.7836], ["O", 0.6608, 0.3295, 0.961], ["O", 0.6425, 0.8445, 0.7506], ["O", 0.6746, 0.0043, 0.9116], ["O", 0.7702, 0.7887, 0.9119], ["Al", 0.1838, 0.1961, 0.7806], ["Al", 0.9988, 0.3191, 0.9506], ["N", 0.8575, 0.1718, 0.8159], ["N", 0.0491, 0.6809, 0.7482], ["Al", 0.062, 0.2083, 0.7292], ["Hf", 0.7994, 0.9693, 0.9342], ["O", 0.6532, 0.8143, 0.6511], ["O", 0.4398, 0.6335, 0.803], ["O", 0.8103, 0.9468, 0.6985], ["O", 0.0913, 0.291, 0.7687], ["N", 0.1729, 0.3555, 0.9601], ["O", 0.0629, 0.2123, 0.8566], ["O", 0.8936, 0.3617, 0.7623], ["O", 0.1902, 0.1793, 0.8183], ["O", 0.8595, 0.7864, 0.7481], ["Al", 0.1907, 0.6996, 0.6667], ["Al", 0.7901, 0.7855, 0.6729], ["Hf", 0.4838, 0.2494, 0.6788], ["Al", 0.2424, 0.4716, 0.778], ["N", 0.5252, 0.0472, 0.857], ["Al", 0.9608, 0.3654, 0.8277], ["O", 0.645, 0.678, 0.6982], ["O", 0.0008, 0.4292, 0.8612], ["N", 0.6796, 0.3173, 0.6561], ["Al", 0.5135, 0.2184, 0.8712], ["N", 0.0225, 0.5287, 0.6561], ["O", 0.1654, 0.8379, 0.9603], ["O", 0.3807, 0.8535, 0.9086]]}, "definitions": "The barrier for holes is the channel's valence edge less the insulator's, and that for electrons is the insulator's conduction edge less the channel's. By our own rule, the glass's valence edge passes over one filled level for every 20 anions, which in oxides usually puts it 0.2 to 0.7 eV under the highest, and with nitrogen can put it further. Its conduction edge passes over up to as many empty levels that are spread over fewer than ten atoms.", "run_times": ["r²SCAN and HSE06 on the channel's crystal (4 atoms): 11 s on 16 vCPUs (Intel Xeon).", "melt, quench and vibrations of the glass with PET-MAD, 6 runs (123 atoms): 1,410 to 1,506 s each on 4 vCPUs (Intel Xeon).", "r²SCAN relaxation of the glass in the DFT code, 6 runs (123 atoms): 145 to 904 s each on 16 vCPUs (AMD EPYC, Intel Xeon).", "levels of the glass in the DFT code, once with HSE06 and twice with dielectric-dependent PBE0, 6 runs (123 atoms): 229 to 490 s each on 16 vCPUs (AMD EPYC, Intel Xeon).", "melt and quench of the insulator on the channel with PET-MAD, 10 runs (306 atoms): 625 to 2,075 s each on 16 vCPUs (AMD EPYC, Intel Xeon).", "r²SCAN relaxation of the stack in the DFT code, 10 runs (396 atoms): 451 to 1,004 s each on 16 vCPUs (Intel Xeon)."]}